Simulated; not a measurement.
{"formula": "SrY2PdO6", "space_group": "P2_1/c", "property": "relaxed structure and formation energy", "method": {"name": "r²SCAN", "program": "dft", "known_error": "On oxides and halides in our tests, it missed measured formation enthalpies by 0.07 eV per atom and volumes by 1% on average. Its competing phases and elements may have used any of our builds. Put on one zero, their energies agreed within 0.13 meV per atom in nine of ten, but about one magnetic run in fifty ended in another state."}, "notes": ["The hull is built from a list of measured and predicted phases of these elements, in the same method. Most of those were relaxed by a learned potential and then loosely by DFT, which in a few left the potential's cell as it was.", "In our tests the cohesive energies of 22 transition metals missed by 0.4 eV per atom on average, and a compound carries its elements' errors in proportion.", "A label such as O1 counts that element's sites, in the structure's order.", "Our list of phases has no other structure of this formula, so none was compared.", "In our tests on compounds of Rh, Ir, Pd, Pt or Au with oxygen or a halogen, the gap in r²SCAN was typically 30 to 50% narrower than HSE06's, which may itself be too wide."], "caution": "Some of these results are doubtful; see the notes after them.", "structure": {"cell": {"a": 5.519, "b": 6.004, "c": 9.983, "beta": 124.26}, "sites": [["Y", "4e", 0.2281, 0.0376, 0.7185], ["Sr", "2a", 0, 0, 0], ["Pd", "2d", 0.5, 0, 0.5], ["O", "4e", 0.1488, 0.1225, 0.2888], ["O", "4e", 0.2108, 0.657, 0.0236], ["O", "4e", 0.4576, 0.2397, 0.1198]], "relaxed_in": "r²SCAN", "before_relaxation": {"source": "a guess, made by putting other elements into a known structure and scaling its cell", "space_group": "P2_1/c", "cell": {"a": 5.741, "b": 5.854, "c": 9.956, "beta": 125.08}, "sites": [["Y", "4e", 0.2606, 0.048, 0.7496], ["Sr", "2a", 0, 0, 0], ["Pd", "2d", 0.5, 0, 0.5], ["O", "4e", 0.1637, 0.0249, 0.2523], ["O", "4e", 0.2563, 0.7054, 0.0469], ["O", "4e", 0.3449, 0.2103, 0.048]]}}, "values": {"formation_energy_eV_per_atom": -2.647, "energy_above_hull_meV_per_atom": 120, "cohesive_energy_eV_per_atom": 5.76, "band_gap_eV": 2.07, "gap_is_direct": false, "least_direct_gap_eV": 2.22, "density_g_per_cm3": 5.68, "volume_Å3_per_atom": 13.67, "magnetic_order": "none", "dimensions_of_bonding": 3, "is_polar": false, "nearest_neighbours_Å": {"Pd–O": 1.98, "Y–O": 2.23, "Sr–O": 2.31}, "neighbours": {"Y": "6 O at 2.23 to 2.40 Å", "Sr": "6 O (2 at 2.31, 2 at 2.55 and 2 at 2.62 Å) [2 more O at 3.49 Å]", "Pd": "6 O (2 at 1.98, 2 at 2.03 and 2 at 2.06 Å) [PdO₆ octahedron, angles 86 to 94°]", "O1": "1 Pd at 2.03 Å, 2 Y at 2.25 and 2.28 Å and 1 Sr at 2.62 Å", "O2": "1 Pd at 1.98 Å, 2 Y at 2.23 and 2.37 Å and 1 Sr at 2.31 Å", "O3": "1 Pd at 2.06 Å, 2 Y at 2.29 and 2.40 Å and 1 Sr at 2.55 Å"}, "shortest_distances_of_other_pairs_Å": {"Y–Pd": 3.28, "Y–Sr": 3.31, "Y–Y": 3.63}, "lowest_mixture_of_other_formulas": [{"formula": "Y2Pd2O7", "space_group": "Fd-3m", "share_of_atoms": 0.412, "formation_energy_eV_per_atom": -2.147, "structure_is_from": "Alexandria"}, {"formula": "Y2O3", "space_group": "Ia-3", "share_of_atoms": 0.312, "formation_energy_eV_per_atom": -3.871, "structure_is_from": "the Materials Project"}, {"formula": "Sr4PdO6", "space_group": "R-3c", "share_of_atoms": 0.275, "formation_energy_eV_per_atom": -2.442, "structure_is_from": "the Materials Project"}], "energy_above_that_mixture_meV_per_atom": 120}, "notes_on_the_results": {"notes": ["DFT reaches this structure both by itself and after a learned potential has taken the relaxation's first steps. No distortion of lower symmetry was looked for, except any that an order of spins or orbitals brings, so the crystal may be unstable against one.", "The crystal's relaxation moved far from the starting structure.", "Through its 6 O, Y shares a face with 1 Sr, edges with 1 Y and 2 Pd, and corners with 4 Y (Y–O–Y 119 to 135°), 3 Sr and 2 Pd. Through its 6 O, Sr shares faces with 2 Y, and corners with 6 Y and 6 Pd. Through its 6 O, Pd shares edges with 4 Y, and corners with 4 Y and 6 Sr.", "The formation energy is relative to fcc Sr (ferromagnetic in r²SCAN, unlike the real metal; the moments lower that metal by about 8 meV per Sr atom), hcp Y (ferromagnetic in r²SCAN, unlike the real metal; the moments lower that metal by about 40 meV per Y atom), fcc Pd (ferromagnetic in r²SCAN, unlike the real metal; the moments lower that metal by about 10 meV per Pd atom) and O₂ molecules.", "No moments survive from a start with parallel spins.", "The band gap is indirect, from the zone-boundary point k = (0.5, 0, −1) to Γ. The least direct gap lies at a point near k = (0.46, 0.46, −0.94). Here k is in the reciprocal axes of the conventional cell."]}, "run_times": {"relaxation_and_ground_state": ["The learned potential PET-MAD, first guess at the structure, which DFT may not use (20 atoms): 17 s on 4 vCPUs (AMD EPYC).", "r²SCAN single point, 2 runs (20 atoms, 36 k-points, spin-polarised): 23 to 25 s each on 4 vCPUs (AMD EPYC).", "r²SCAN single point (20 atoms, 140 k-points): 12 s on 16 vCPUs (AMD EPYC).", "r²SCAN relaxation, 2 runs (20 atoms): 10 s (36 k-points, 6 steps) and 15 s (24 k-points, 10 steps) on 16 vCPUs (AMD EPYC).", "r²SCAN single point with band energies, 2 runs (20 atoms, 36 k-points): 9 s (bands at 55 k-points) and 12 s (bands at 97 k-points) on 16 vCPUs (AMD EPYC).", "r²SCAN single point with band energies, 2 runs (20 atoms, 36 k-points): 13 s (bands at 9 k-points) and 14 s (bands at 15 k-points) on 4 vCPUs (AMD EPYC).", "Together these used 22 vCPU-minutes."]}}